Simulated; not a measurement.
{"formula": "MgNi2O4", "space_group": "I4_1/a", "property": "thermal expansion", "method": {"name": "the quasi-harmonic approximation to first order (Grüneisen's relation), by finite displacements in r²SCAN+U", "program": "The DFT code for the forces and stresses, with our own scripts for the phonons and their sums", "known_error": "In our test of r²SCAN on 31 insulators without moments, mostly simple and all bonded in three dimensions, the mean coefficient near 300 K was typically 9% from the measured one, and nine in ten were within 20%, while the seven whose axes were compared, all uniaxial, were typically 1 × 10⁻⁶/K off along an axis and 4 at worst, which a crystal that expands more may exceed."}, "notes": ["The phonons are frozen waves at one special wavevector, in a supercell of 28 atoms, with the crystal pulled and pushed by up to 0.8%.", "The modes and the stiffness are kept as at 0 K, so above 300 K a real crystal's coefficient usually rises further than these do.", "The full quasi-harmonic approximation, which lets the crystal soften as it swells and here, as a simplification, takes each frequency as a straight line in the strain, tends to overshoot in insulators.", "The listed modes are at the volume of 0 K, and their Grüneisen parameters are for pressure from all sides. A single mode's is less sure than a group's, above all at a low frequency.", "Left out are defects, melting and other changes of phase, and any anharmonicity beyond the modes' shift with strain.", "The spins are held in their order of 0 K at every temperature, so the change of volume as that order is lost, as in Invar, is left out too, as is their heat capacity.", "Heat's excitation of an ion's low-lying d or f levels isn't calculated, so where such levels are unequally filled the axes can be far off.", "A mean coefficient is over the directions, and at one temperature unless a range is named. The bulk moduli are Reuss's bound. Those at 0 and 300 K are the static lattice's at those temperatures' volumes, so they have only the softening that comes from swelling. The modes are grouped by frequency, and their Grüneisen parameters are weighted by heat capacity. Those, the thermal pressures and any compliances are at the volume of 0 K with zero-point motion, and the mean coefficient is the thermal pressure over three times the modulus there.", "Wavevectors q are in the reciprocal axes of the conventional cell.", "The remaining notes are on the crystal's structure and ground state.", "In our tests on oxides, the gap in r²SCAN with a U missed measured ones by 0.5 eV on average, and was about as often too wide as too narrow.", "r²SCAN+U can choose the wrong magnetic order, or give one to a crystal that really has none."], "values": {"mean_linear_expansion_at_300_K_1e-6_per_K": 6.3, "expansion_by_axis_at_300_K_1e-6_per_K": {"a": 4.7, "b": 4.7, "c": 9.3}, "thermal_pressure_by_axis_at_300_K_MPa_per_K": {"a": 3.1, "b": 3.1, "c": 3.6}, "compliances_at_0_K_per_TPa": {"S11 + S12": 6.41, "S13": -4.21, "S33": 9.89}, "mean_linear_expansion_by_temperature_1e-6_per_K": {"100 K": 1.1, "200 K": 4.3, "300 K": 6.3, "400 K": 7.3, "500 K": 7.9, "700 K": 8.5, "1000 K": 8.8, "1300 K": 9.0}, "mean_linear_expansion_from_300_to_1000_K_1e-6_per_K": 8.1, "fully_quasi_harmonic_expansion_at_300_K_1e-6_per_K": 6.4, "mean_gruneisen_parameter_at_300_K": 1.06, "mean_frequency_by_third_of_the_modes_cm-1": {"lowest": 219, "middle": 388, "highest": 593}, "gruneisen_parameter_by_third_of_the_modes": {"lowest": 0.6, "middle": 1.3, "highest": 1.4}, "part_of_mean_expansion_by_third_of_the_modes_1e-6_per_K": {"lowest": 1.5, "middle": 2.6, "highest": 2.1}, "thermal_pressure_at_300_K_MPa_per_K": 3.2, "zero_point_swelling_percent_of_volume": 0.89, "volume_at_300_K_Å3_per_atom": 10.03, "density_at_300_K_g_per_cm3": 4.86, "static_bulk_modulus_GPa": 177, "bulk_modulus_at_0_K_GPa": 171, "bulk_modulus_at_300_K_GPa": 169, "heat_capacity_at_constant_pressure_at_300_K_J_per_K_mol_atoms": 18.3, "specific_heat_at_300_K_J_per_g_K": 0.624, "calculated_wavevectors": [{"at": "q = (1/2, 0, 1/2)", "modes_as_cm-1_and_gruneisen_parameter": [[98, -0.5], [104, -0.1], [152, 0.2], [162, 0.4], [188, -0.16], [210, 1.09], [236, 1.32], [244, 0.57], [256, 1.46], [260, 0.93], [268, 0.69], [293, 1.25], [294, 1.18], [303, 0.92], [318, 1.18], [323, 1.44], [326, 1.73], [342, 1.68], [358, 1.28], [371, 1.28], [375, 1.06], [389, 1.27], [398, 1.01], [415, 1.34], [431, 1.16], [451, 1.19], [452, 1.01], [489, 1.4], [503, 1.34], [509, 1.26], [551, 1.34], [556, 1.3], [561, 1.26], [563, 1.24], [581, 1.8], [613, 1.65], [617, 1.73], [632, 1.61], [635, 1.35], [641, 1.63], [652, 1.63], [686, 1.29]]}]}, "structure": {"origin_choice": 2, "cell": {"a": 5.871, "c": 8.061}, "sites": [["Mg", "4a", 0, 0.25, 0.125], ["Ni", "8d", 0, 0, 0.5], ["O", "16f", 0.0265, 0.0212, 0.7339]], "relaxed_in": "r²SCAN+U (U = 2.4 eV on Ni)", "starting_structure": "a calculated one from the Materials Project"}, "ground_state": {"method": "r²SCAN+U", "program": "dft", "energy_above_hull_meV_per_atom": 33, "magnetic_order": "ferromagnetic"}, "notes_on_the_results": {"notes": ["As a check, another set that samples the zone more coarsely (one special wavevector, in a supercell of 28 atoms) gives a mean coefficient of 6.4 × 10⁻⁶/K and a mean Grüneisen parameter of 1.08, both at 300 K. Along an axis the two sets' coefficients differ by up to 0.7 × 10⁻⁶/K. Both sets were chosen by the learned potential PET-OMat, which gives 10.7 × 10⁻⁶/K for the mean coefficient at 300 K, on a structure that the potential relaxed and DFT didn't.", "In the coarser set of wavevectors, the Grüneisen parameters of the groups of modes differ by up to 0.07, and their mean frequencies by up to 4%.", "Modes with a negative Grüneisen parameter cancel 2% of what the rest adds to the mean coefficient. In the coarser set that share is 4%.", "In DFT the crystal has no imaginary mode at the wavevectors that were calculated for these numbers, near the volume that zero-point motion gives it. It is stable throughout the zone in the learned potential PET-OMat, on a structure that the potential relaxed and DFT didn't.", "A separate calculation of its harmonic spectrum, by frozen waves, found no imaginary mode at its own wavevectors.", "The remaining notes are on the crystal's structure and ground state.", "Another structure of this formula, one from our own calculations in space group Imma, lies 30 meV per atom below the crystal."]}, "run_times": {"this_property": ["The learned potential PET-OMat, relaxation, and quasi-harmonic phonons in supercells (14-atom unit cell): 2.6 min on 4 vCPUs (AMD EPYC).", "r²SCAN+U single point, 136 runs (spin-polarised): from 7 s (14 atoms, 7×7×7 k-mesh) to 2.3 min (28 atoms, 192 k-points) on 16 vCPUs, summing to 3.0 h.", "Together these used 48 vCPU-hours."]}}